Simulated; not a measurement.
{"property": "migration barrier, by several methods", "host": "SiC", "host_structure": "4H", "defect": "interstitial Ta", "charge": 0, "unpaired_electrons": 1, "definition": "The highest point of the lowest path that was found on which the guest can travel without end in at least one direction, counted from the defect's lowest form (a form is a relaxed local minimum), at a fixed charge and spin. As for diffusion in equilibrium, the path needn't pass through that form, though a guest that starts there has to get out of it first. The guest may take a host atom's site while that atom stays beside it (within 3.3 Å for the lowest form, unless the path has a lower one, and about 4.7 Å on the way, or 0.3 Å more in the larger cell). It leaves out the energy to form the defect, and any trapping at others. That path is r²SCAN's, for travel within the (0 0 1) plane. A rough first look in r²SCAN tried the charges +4, +3, +2, +1 and 0. This one was taken as the lowest of those over part of the gap. It needn't be the stable one at a given Fermi level.", "in_every_method": "The structures are r²SCAN's, in fixed supercells on the host's r²SCAN lattice, and the other methods' values are at those. A method shares the doubts of those that it builds on. There is no zero-point, thermal or spin–orbit term, and the two functionals have no added dispersion term. The number of unpaired electrons is held.", "check_against_measurements": "Only the two functionals were set against measurements of anything like this defect. The search can miss a lower form or path, which no later method would mend, and a measured barrier can include trapping or be along a harder direction.", "methods": [{"method": "r²SCAN", "program": "dft", "how": "Plane-wave PAW DFT, on the host's r²SCAN lattice, with the supercell fixed and all atoms free. Forms were relaxed from many starts and joined by climbing-image elastic bands, in r²SCAN at 420 eV, in 96 sites with one mean-value k-point. The search then went on from its low forms and hops in 400 sites with one mean-value k-point. In all it took 234 relaxations and 285 bands in r²SCAN. r²SCAN's barrier is from single points on the deciding structures, at 520 eV with 2×2×2 k-points. Those runs were made earlier, and aren't among the times below.", "known_error": "It missed 10 loosely measured barriers of interstitials, most in nitrides, by 0.43 eV on average (at worst 1.15 too low).", "barrier_eV": 1.97}, {"method": "HSE06", "program": "dft", "how": "r²SCAN's value, plus the change from r²SCAN to HSE06 in self-consistent single points, in 96 sites at 520 eV with one mean-value k-point.", "known_error": "With its own structures it did about as well as r²SCAN on those.", "barrier_eV": 1.96}, {"method": "RPA+ on r²SCAN's orbitals", "program": "dft", "how": "r²SCAN's value, plus the change from r²SCAN to exact exchange with random-phase correlation and a local short-range correction, evaluated once on r²SCAN's orbitals. That is for the whole cell of 96 sites at 500 eV, without the cores' correlation, at the one k-point (½, ½, 0).", "known_error": "It wasn't checked on this sort of defect, and was no nearer than r²SCAN to other guests' measured barriers. Another k-point moved its change by up to 0.24 eV in a test with a small gap, and by 0.03 or less in four others.", "doubts": ["Some of these results are doubtful; see the notes after them."], "barrier_eV": 1.88, "each_run_with_its_scf": ["15.8 minutes on 32 vCPUs, with 22 GiB", "15.1 minutes on 32 vCPUs, with 22 GiB"], "notes_on_the_results": {"doubts": ["The program warned of lost_moment, as given below."]}}, {"method": "RPA+ on HSE06's orbitals", "program": "dft", "how": "HSE06's value, plus the change from HSE06 to exact exchange with random-phase correlation and a local short-range correction, evaluated once on HSE06's orbitals. That is for the whole cell of 96 sites at 500 eV, without the cores' correlation, at the one k-point (½, ½, 0).", "known_error": "It wasn't checked on this sort of defect, and was no nearer than r²SCAN to other guests' measured barriers. Other k-points moved its change by up to 0.05 eV in five hops in Si and Ge.", "doubts": ["Some of these results are doubtful; see the notes after them."], "barrier_eV": 1.91, "each_run_with_its_scf": ["21.4 minutes on 32 vCPUs, with 30 GiB", "21.1 minutes on 32 vCPUs, with 30 GiB"], "notes_on_the_results": {"doubts": ["The program warned of lost_moment, as given below."]}}, {"method": "CCSD(T) embedded in RPA+", "program": "dft", "how": "The value in RPA+ on HSE06's orbitals, plus the change when coupled cluster with singles, doubles and perturbative triples replaces it for 53 electrons on and around 1 Ta, 4 Si and 5 C, in the same cell and at the same k-point. It keeps about 8 to 11 virtual natural orbitals for each occupied one, with an MP2 correction for more. The rest of the crystal stays in RPA+.", "known_error": "It wasn't checked on this sort of defect, and was no nearer than r²SCAN to other guests' measured barriers. A larger region or more virtual orbitals moved it by up to 0.03 eV in five simple closed-shell hops.", "doubts": ["Some of these results are doubtful; see the notes after them."], "barrier_eV": 1.8, "each_run_with_its_scf_and_rpa": ["44.5 minutes on 60 vCPUs, with 79 GiB", "45.1 minutes on 60 vCPUs, with 79 GiB"], "notes_on_the_results": {"doubts": ["The region's orbitals weren't clearly set apart from the rest in both structures, so the two regions may not be alike.", "The program warned of lost_moment, as given below."]}}], "warnings_in_those_runs": {"lost_moment": "An atom or the cell lost its initial magnetic moment.", "correlation_precision": "With these settings, the correlated method runs partly below double precision."}, "structures": {"about": "r²SCAN's places in the smaller cell, in Å, of the atoms near the change, at the minimum and then at the saddle, where like atoms are paired by nearness. The saddle needn't lie beside the minimum, so the arrows needn't show a single hop, and an atom's periodic image may be nearer to the guest than the place that is shown. A star marks CCSD(T)'s region.", "unit_cell_ang": [[3.078, 0.0, 0.0], [-1.539, 2.665, 0.0], [0.0, 0.0, 10.077]], "supercell_ang": [[0.0, 0.0, 10.077], [0.0, 10.661, 0.0], [-9.233, -5.33, 0.0]], "atoms": ["Ta* 0.00 0.00 0.00 → -0.16 0.54 2.14", "Si* -0.14 1.78 1.72 → 0.53 2.28 1.03", "C* -0.17 3.49 1.01 → -0.14 3.90 0.82", "C* -0.19 1.70 3.58 → -0.23 1.63 3.91", "C* 1.42 0.82 1.29 → 1.65 0.67 0.87", "C* -1.79 0.80 1.07 → -1.92 0.63 0.97", "C* -0.20 -1.95 1.07 → -0.17 -1.83 1.02", "Si* -0.17 -2.08 -0.95 → -0.17 -1.87 -0.88", "Si* -1.89 0.90 -0.96 → -1.74 0.78 -0.86", "Si* 1.48 0.86 -1.55 → 1.43 0.77 -0.95", "C 1.39 -1.09 -1.56 → 1.39 -1.02 -1.51", "C -0.25 1.75 -1.56 → -0.17 1.70 -1.46", "Si -0.17 -0.10 4.15 → -0.22 -0.15 4.42", "Si 1.47 -1.01 1.72 → 1.52 -1.13 1.61", "Si -1.78 -1.03 1.69 → -1.90 -1.10 1.60", "Si 1.38 4.35 1.63 → 1.40 4.49 1.65", "C -1.70 -0.98 -1.51 → -1.73 -1.00 -1.48", "Si -0.18 3.47 -0.88 → -0.17 3.58 -0.99", "C 1.38 -1.02 3.58 → 1.37 -0.97 3.54", "C -1.71 -0.99 3.55 → -1.74 -0.98 3.54", "C 2.91 3.45 1.01 → 2.88 3.45 1.00", "Si 2.93 1.69 1.70 → 3.00 1.65 1.65", "Si 1.38 2.58 4.16 → 1.33 2.55 4.15", "Si -1.72 4.35 1.64 → -1.71 4.38 1.63", "Si -1.73 2.58 4.17 → -1.74 2.57 4.22", "Si -3.27 1.69 1.65 → -3.26 1.65 1.65", "Si 2.92 3.47 -0.88 → 2.90 3.45 -0.90"]}, "run_times": ["r²SCAN single point, in the DFT code, 2 runs (97 atoms): 12 to 13 s each on 16 vCPUs (AMD EPYC).", "HSE06 single point, in the DFT code, 2 runs (97 atoms): 59 to 69 s each on 16 vCPUs (AMD EPYC).", "RPA+ single point on r²SCAN's orbitals, in the DFT code, 2 runs (97 atoms): 906 to 947 s each on 32 vCPUs (AMD EPYC).", "RPA+ single point on HSE06's orbitals, in the DFT code, 2 runs (97 atoms): 1,269 to 1,286 s each on 32 vCPUs (AMD EPYC).", "CCSD(T) within RPA+ single point on HSE06's orbitals, in the DFT code, 2 runs (97 atoms): 2,672 to 2,705 s each on 60 vCPUs (Intel Xeon)."]}